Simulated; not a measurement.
{"material": "amorphous Si₈₀Al₁₂Ca₈ oxide", "nominal_atomic_percent": {"Al": 4.2, "Ca": 2.8, "O": 65.03, "Si": 27.97}, "how_its_cells_were_made": "The learned potential PET-MAD-S 1.6 cooled 6 melts of about 99 atoms (starting temperature 4100 to 4500 K) at 90 to 98 K/ps, with its pressure corrected to DFT's, to 45% of their starting temperature, and then to 300 K in a few ps. VASP, in r²SCAN+rVV10 without spin, then relaxed each glass's atoms and volume at 0 K. Springs kept the hot anions from pairing. So fast a quench leaves more disorder than a real glass has, and the composition may really crystallise or unmix.", "cell": "Number 3 of 6. One cell's values scatter about the glass's.", "atoms_in_the_cell": {"Al": 4, "Ca": 3, "O": 65, "Si": 28}, "structure": {"method": "A learned potential's quench, last relaxed in r²SCAN+rVV10 by our DFT code.", "cubic_cell_side_angstrom": 11.184, "positions_angstrom": {"Al": [[1.62, 6.1, 8.56], [1.67, 3.2, 7.73], [5.56, 7.74, 5.81], [10.86, 10.47, 7.53]], "Ca": [[10.58, 8.0, 8.97], [2.99, 2.56, 3.47], [5.47, 5.75, 3.48]], "O": [[6.61, 10.53, 7.96], [2.76, 7.94, 2.87], [9.91, 8.66, 2.18], [0.38, 0.21, 6.2], [6.1, 10.56, 2.43], [0.12, 6.65, 1.29], [0.6, 1.99, 4.06], [2.35, 3.7, 6.14], [9.33, 2.7, 10.11], [5.39, 2.01, 2.21], [7.63, 9.22, 9.97], [6.16, 8.41, 4.26], [6.88, 6.7, 6.29], [9.74, 3.58, 2.73], [5.38, 10.85, 4.87], [4.87, 5.04, 9.72], [9.08, 5.31, 6.82], [0.31, 1.14, 10.24], [5.07, 8.61, 7.19], [0.7, 6.46, 9.98], [3.12, 9.53, 4.86], [4.56, 2.46, 6.75], [4.65, 9.71, 9.58], [4.71, 6.63, 1.7], [8.86, 6.1, 1.92], [10.89, 8.86, 6.8], [2.56, 2.48, 1.32], [3.07, 0.93, 5.33], [0.48, 6.54, 7.36], [1.55, 7.57, 5.18], [3.2, 6.83, 8.52], [0.45, 10.02, 9.13], [4.71, 0.35, 0.36], [10.77, 4.28, 5.0], [0.19, 3.26, 8.63], [4.44, 4.01, 4.52], [0.11, 10.29, 0.71], [4.2, 9.18, 0.96], [2.16, 5.06, 0.59], [7.08, 4.98, 8.34], [7.9, 10.36, 4.29], [9.28, 7.57, 10.99], [6.89, 3.53, 10.42], [7.58, 1.74, 3.51], [10.27, 6.89, 5.13], [4.54, 5.03, 7.03], [9.24, 10.56, 8.25], [8.4, 7.22, 8.52], [3.68, 0.23, 2.96], [2.48, 4.52, 8.65], [0.24, 3.46, 0.19], [7.58, 0.8, 9.85], [0.23, 10.58, 3.52], [8.41, 5.22, 4.29], [4.14, 7.04, 4.99], [7.15, 4.09, 2.36], [2.45, 7.57, 0.36], [7.74, 1.92, 0.96], [2.3, 1.61, 7.88], [1.09, 4.06, 2.72], [9.62, 0.97, 4.76], [2.41, 10.64, 10.71], [6.96, 6.39, 10.53], [4.13, 11.04, 7.42], [9.31, 0.06, 2.26]], "Si": [[4.96, 0.44, 1.93], [11.11, 3.45, 3.65], [0.84, 10.84, 10.5], [9.65, 5.42, 5.33], [7.82, 10.6, 9.0], [2.92, 7.97, 4.46], [6.39, 9.96, 3.94], [5.1, 9.93, 8.04], [10.55, 10.18, 2.15], [7.87, 2.22, 10.56], [6.47, 4.96, 9.82], [7.91, 7.63, 10.06], [3.63, 7.74, 1.48], [3.51, 1.23, 6.93], [11.18, 0.56, 4.69], [3.8, 10.91, 4.53], [0.25, 7.53, 6.08], [10.94, 2.65, 10.05], [6.94, 2.46, 2.23], [8.58, 0.49, 3.65], [3.99, 3.85, 6.05], [1.55, 3.66, 1.12], [8.61, 4.74, 2.76], [3.92, 5.39, 8.48], [7.8, 6.09, 7.43], [1.36, 6.41, 0.28], [9.84, 7.27, 1.34], [3.95, 10.22, 10.93]]}}, "density": {"method": "The volume that VASP's r²SCAN+rVV10 gave after the learned potential's quench.", "known_error": "It was 4% from the measured density (root mean square) in 45 oxide glasses and dense films.", "g_per_cm3": 2.44}, "thermal_conductivity": {"method": "Calculated by the harmonic theory of Allen and Feldman, in r²SCAN+rVV10 without spin, by our plane-wave PAW DFT code. That relaxed the cell's atoms again at its volume, to 0.003 eV/Å, and found its force constants by perturbation theory, at 500 eV and Γ. They were interpolated to 4×4×4 wavevectors, with the long-ranged forces of the Born charges. A mode's diffusivity sums its couplings to the others by the heat flux, and we gave that sum's delta function a Gaussian's standard deviation of 1.5 meV, which is four spacings of the lower half of the modes. The modes have Bose–Einstein statistics, and the structure is frozen at every temperature. Anharmonicity, the long free paths of sound waves, any electrons' heat and a film's interfaces are left out.", "known_error": "It usually reads low, and it failed its check on films. For about 55 bulk oxide glasses at room temperature, it gave a median 0.8 of the measured value, and 0.65 to 1.1 for eight in ten. About a quarter of those were measured as diffusivities, which we multiplied by our own heat capacities. For 19 oxide and nitride films the median was 0.8 too, but that range was 0.5 to 1.6, and it predicted the changes between one laboratory's films no better than assuming none. In–Zn and In–Ga–Zn oxides read 0.45 to 0.75, and no oxide of Hf or Zr could be checked. Other temperatures are nearly unchecked, and the cold values can be much lower still, as Si₃N₄'s was at 100 K.", "at_300_k_w_per_m_k": 0.954, "along_x_y_and_z_at_300_k_w_per_m_k": [0.903, 0.981, 0.979], "by_temperature_w_per_m_k": {"100 K": 0.483, "150 K": 0.667, "200 K": 0.795, "250 K": 0.886, "300 K": 0.954, "400 K": 1.05, "500 K": 1.11, "600 K": 1.14}}, "dielectric_response": {"method": "Perturbation theory in r²SCAN+rVV10 by our DFT code, on a shifted 2×2×2 mesh, with the ions' part from the harmonic modes at Γ. One soft mode can dominate that part in a cell.", "known_error": "These weren't themselves checked against measurements. In 356 oxide cells both constants were a median 2% above those of a method in VASP, whose static constant erred by about 25% against measured oxides. That one was 1.6 to 1.8 times too high for five of nine films with much La or Zr, and only 0.4 to 0.6 of the four highest measured constants, those of Nb₂O₅, SrTa₂O₆, LaLuO₃ and a bismuth borate.", "electronic_dielectric_constant": 2.31, "static_dielectric_constant": 4.66, "mean_born_charges_e": {"Al": 2.61, "Ca": 2.29, "O": -1.64, "Si": 3.19}}, "run_times": ["r²SCAN+rVV10 relaxation, perturbation theory with a field and Allen–Feldman sums in our DFT code (100 atoms): 387 s on 16 vCPUs (AMD EPYC)."]}